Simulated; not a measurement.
{"formula": "AlTi4Se8", "space_group": "F-43m", "property": "Bader charges", "method": {"name": "r²SCAN, with Bader's analysis of the density", "program": "our DFT code", "known_error": "In our tests on over 100 crystals, our DFT code's and VASP's mean charges of an element differed by 0.01 e in the median, and by about 0.3 e at most, in perchlorates, where our DFT code's match a calculation with all the electrons."}, "notes": ["Sites are numbered by element in the order of the structure's list, and are given only where an element's atoms differ by 0.05 e or more.", "A Bader charge is not an oxidation state: in a salt it's usually smaller, and in an alloy it also counts how the atoms share the space.", "Our own script averages the atoms' charges, and gives any maximum of the density on a bond between two like atoms of a non-metal or metalloid to those atoms.", "Electrons between the atoms, as in an electride, count as an atom's unless the density has a maximum there.", "The remaining notes are on the crystal's structure and ground state.", "r²SCAN can give a metal moments that are too large, or that the real one lacks, and can choose the wrong order."], "caution": "The crystal's structure or ground state is in some doubt; see the notes after the results.", "structure": {"cell": {"a": 10.492}, "sites": [["Al", "4a", 0, 0, 0], ["Ti", "16e", 0.3895, 0.3895, 0.3895], ["Se", "16e", 0.1326, 0.1326, 0.1326], ["Se", "16e", 0.6266, 0.6266, 0.6266]], "relaxed_in": "r²SCAN", "starting_structure": "a calculated one, made by putting other elements into a structure from the Materials Project or the Crystallography Open Database and relaxing it with the learned potential PET-OMat"}, "values": {"mean_charges_e": {"Al": 2.21, "Ti": 1.64, "Se": -1.1}, "charges_of_unlike_sites_e": {"Se1": -1.23, "Se2": -0.96}, "mean_basin_volumes_Å3": {"Al": 6.7, "Ti": 10.2, "Se": 30.2}}, "ground_state": {"method": "r²SCAN", "program": "our DFT code", "energy_above_hull_meV_per_atom": 0, "magnetic_order": "antiferromagnetic"}, "notes_on_the_results": {"notes": ["The remaining notes are on the crystal's structure and ground state.", "The ground state's bands, in r²SCAN, touch or overlap only slightly, and that functional can close a real gap."]}, "run_times": {"this_property": ["Our DFT code, r²SCAN single point with Bader charges (26 atoms, 216 k-points, spin-polarised): 91 s on 16 vCPUs (AMD EPYC)."]}}